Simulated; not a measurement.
{"formula": "Na2N2O3·H2O", "space_group": "Pbcm", "property": "a calculation that gave no result", "of": {"calculation": "Bader's analysis"}, "method": {"name": "Bader's analysis, for the crystal as relaxed in r²SCAN", "program": "dft"}, "notes": ["The remaining notes are on the crystal's structure and ground state.", "The gap in r²SCAN is typically 20 to 30% too narrow, by our tests."], "structure": {"cell": {"a": 6.312, "b": 9.654, "c": 6.644}, "sites": [["Na", "4a", 0, 0, 0], ["Na", "4c", 0.3311, 0.25, 0], ["N", "4d", 0.3861, 0.5244, 0.25], ["N", "4d", 0.4266, 0.973, 0.25], ["H", "8e", 0.1765, 0.7229, 0.6052], ["O", "4c", 0.9241, 0.25, 0], ["O", "4d", 0.2353, 0.4275, 0.25], ["O", "4d", 0.2641, 0.0574, 0.25], ["O", "4d", 0.3924, 0.8392, 0.25]], "relaxed_in": "r²SCAN", "starting_structure": "a measured one from the Crystallography Open Database"}, "ground_state": {"method": "r²SCAN", "program": "dft", "energy_above_hull_meV_per_atom": 152, "magnetic_order": "none"}, "notes_on_the_results": {"notes": ["The DFT code has no result, since this run didn't finish."]}, "run_times": {"this_calculation": ["r²SCAN single point with Bader charges, stopped by an error, 3 runs (40 atoms, 96 k-points): 3.0 to 3.8 min each on 16 vCPUs (AMD EPYC), summing to 10 min."]}}